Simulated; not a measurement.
{"formula": "LaAg4Zn2", "space_group": "I4/mmm", "property": "relaxed structure and formation energy", "method": {"name": "r²SCAN", "program": "dft", "known_error": "On alloys and other crystals with few anions or none in our tests, it missed measured formation enthalpies by 0.05 eV per atom and volumes by 1.5% on average. Its competing phases and elements may have used any of our builds. Put on one zero, their energies agreed within 0.13 meV per atom in nine of ten, but about one magnetic run in fifty ended in another state."}, "notes": ["A learned potential took the relaxation's first steps, and DFT finished it. No distortion of lower symmetry was looked for, except any that an order of spins or orbitals brings, so the crystal may be unstable against one.", "The hull is built from a list of measured and predicted phases of these elements, in the same method. Most of those were relaxed by a learned potential and then loosely by DFT, which in a few left the potential's cell as it was.", "In our tests the cohesive energies of 22 transition metals missed by 0.4 eV per atom on average, and a compound carries its elements' errors in proportion.", "The states at the Fermi level are averaged over about 0.1 eV.", "The formation energy is relative to double hcp La, fcc Ag and hcp Zn.", "Our list of phases has no other structure of this formula, so none was compared."], "values": {"formation_energy_eV_per_atom": -0.2, "energy_above_hull_meV_per_atom": 27, "cohesive_energy_eV_per_atom": 2.82, "band_gap_eV": 0.0, "states_at_fermi_level_per_eV_per_atom": 0.47, "unenhanced_sommerfeld_coefficient_mJ_per_K2_per_mol_of_atoms": 1.11, "density_g_per_cm3": 8.73, "volume_Å3_per_atom": 19.05, "magnetic_order": "none", "dimensions_of_bonding": 3, "is_polar": false, "nearest_neighbours_Å": {"Zn–Zn": 2.68, "Ag–Ag": 2.76, "La–Ag": 3.04}, "neighbours": {"La": "12 Ag (4 at 3.04 and 8 at 3.31 Å)", "Ag": "4 Ag (2 at 2.76 and 2 at 2.89 Å), 4 Zn at 2.88 Å and 3 La (1 at 3.04 and 2 at 3.31 Å)", "Zn": "2 Zn at 2.68 Å and 8 Ag at 2.88 Å"}, "shortest_distances_of_other_pairs_Å": {"La–Zn": 3.77}, "lowest_mixture_of_other_formulas": [{"formula": "La14Ag51", "space_group": "P-6", "share_of_atoms": 0.429, "formation_energy_eV_per_atom": -0.253, "structure_is_from": "the Materials Project"}, {"formula": "LaAg8Zn4", "space_group": "I4/mmm", "share_of_atoms": 0.342, "formation_energy_eV_per_atom": -0.158, "structure_is_from": "OQMD"}, {"formula": "La2Ag2Zn15", "space_group": "R-3m", "share_of_atoms": 0.229, "formation_energy_eV_per_atom": -0.282, "structure_is_from": "Alexandria"}], "energy_above_that_mixture_meV_per_atom": 27}, "structure": {"cell": {"a": 7.055, "c": 5.359}, "sites": [["La", "2a", 0, 0, 0], ["Ag", "8h", 0.3046, 0.3046, 0], ["Zn", "4d", 0, 0.5, 0.25]], "relaxed_in": "r²SCAN", "before_relaxation": {"source": "a calculated one from the Alexandria database", "space_group": "I4/mmm", "cell": {"a": 7.127, "c": 5.412}, "sites": [["La", "2a", 0, 0, 0], ["Ag", "8h", 0.3042, 0.3042, 0], ["Zn", "4d", 0, 0.5, 0.25]]}}, "notes_on_the_results": {"notes": ["The relaxed crystal is itself among the listed phases, one from Alexandria.", "No lower state came from starting with parallel or opposed spins."]}, "run_times": {"relaxation_and_ground_state": ["The learned potential PET-MAD, first guess at the structure, which DFT may not use (7 atoms): 18 s on 4 vCPUs (AMD EPYC).", "r²SCAN single point, 8 runs: from 5 s (7 atoms, 256 k-points, light settings) to 27 s (14 atoms, 128 k-points, spin-polarised, light settings) on 4 vCPUs (AMD EPYC), summing to 1.8 min.", "r²SCAN single point (14 atoms, 128 k-points, spin-polarised, light settings): 11 s on 16 vCPUs (AMD EPYC).", "r²SCAN relaxation (7 atoms, 7×7×7 k-mesh, 5 steps): 18 s on 4 vCPUs (AMD EPYC).", "r²SCAN single point with band energies (7 atoms, 320 k-points, bands at 150 k-points): 20 s on 4 vCPUs (AMD EPYC).", "Together these used 14 vCPU-minutes."]}}